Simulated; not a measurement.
{"title": "an adsorbed RuOF taking F from the terrace, and leaving as RuOF₂, on Ru(0001) with 1 F on the cell's terrace", "sort": "a metal adatom's uptake of a ligand, and its desorption", "process": "chemical etching, by neutral molecules or atoms in a vacuum, with no ions, light or solvent", "equation": "*RuOF + *F → RuOF₂(g)", "notation": "A star marks an atom or group that is bound to the metal, and (g) one molecule in the gas. The adatom is written with every ligand that touches it, whether or not that also touches the terrace.", "surface": "Ru(0001), with one Ru adatom as *RuOF, and 1 further F on the terrace in each cell (1.0 per nm²). A learned potential relaxed 240 arrangements, and DFT 3 of the lowest that have just those ligands on the adatom, a further F near it and a whole terrace. The lowest that kept those ligands and the terrace in DFT is used, and another form may be lower.", "series": [{"series": "A metal's adatom takes a ligand from the terrace and desorbs (the element that it takes: F; the atoms of that element that it already has: 1; its other ligands, which are O atoms: 1; the atoms of that element on the cell's terrace: 1)", "what_changes": "the metal and its face", "here": "Ru on Ru(0001)"}, {"series": "A metal's adatom takes a ligand from the terrace and desorbs (the metal and its face: Ru on Ru(0001); the atoms of that element that it already has: 1; its other ligands, which are O atoms: 1; the atoms of that element on the cell's terrace: 1)", "what_changes": "the element that it takes", "here": "F"}, {"series": "A metal's adatom takes a ligand from the terrace and desorbs (the metal and its face: Ru on Ru(0001); the element that it takes: F; its other ligands, which are O atoms: 1; the atoms of that element on the cell's terrace: 1)", "what_changes": "the atoms of that element that it already has", "here": 1}, {"series": "A metal's adatom takes a ligand from the terrace and desorbs (the metal and its face: Ru on Ru(0001); the element that it takes: F; the atoms of that element that it already has: 1; the atoms of that element on the cell's terrace: 1)", "what_changes": "its other ligands, which are O atoms", "here": 1}, {"series": "A metal's adatom takes a ligand from the terrace and desorbs (the metal and its face: Ru on Ru(0001); the element that it takes: F; the atoms of that element that it already has: 1; its other ligands, which are O atoms: 1)", "what_changes": "the atoms of that element on the cell's terrace", "here": 1}], "method": {"slab": "The slab was cut from the bulk crystal, with 4 atomic layers. The lowest 2 are held at the bulk's places. For this record DFT relaxed all but the 32 held atoms of the slab's 68 (Ru₆₅OF₂), in a periodic cell of 10.79 by 10.79 Å at 120° (1.01 nm²) that is 22.5 Å high.", "dft": "Plane-wave PAW DFT, with a cutoff of 570 eV (around which the plane waves fade out), a 3×3 mesh of k-points shifted from Γ by 0.5 and 0.5 of a step, Gaussian smearing of 0.2 eV and a dipole correction. Each gas is one molecule in a box, at the same cutoff. Structures were converged on r²SCAN+rVV10's own forces, to 0.03 eV/Å unless a doubt says otherwise, by our optimiser, in which a learned potential only chooses the next point. Each energy is then a single point with a search for lower electronic states, magnetic ones included. The values in rev-vdW-DF2 and RPBE are such single points on r²SCAN+rVV10's structures, and not those methods' own minima or saddles. RPBE has no dispersion term, so can put a state that dispersion binds, as it does a large adsorbed molecule, far too high.", "search": "Paths were searched with the potential PET-MAD (PET-MAD-S 1.6, learned from r²SCAN without spin), with D3(BJ) added. From 2 choices of reacting atoms it relaxed 97 poses with the bonds half made, tried to climb from 8 of them to saddles, and drove the bonds from 10 other starts, and found 12 paths, repeats included. The choices were of these sorts: with F pulled along the terrace; with F pulled off the terrace. 6 of the lowest paths were then tried in DFT. The record gives the lowest, preferring those without side reactions. Each saddle has a negative curvature in DFT, and was followed down on both sides. A lower path, or another reaction altogether, may exist. Beside those counts, a second search from 26 new starts, with another learned potential, offered DFT two further paths. The path that is given came from it. A further search with the first potential set a terrace's F down all around the group, and pulled it in from 7 places where it came to rest. That gave no path, or none that looked clearly better, for DFT to follow. The path leaves out a move of over 1 Å on the terrace. So a learned potential tried 261 hops, turns and uptakes, in search of a whole route, with any minima that the terrace's symmetry or an exchange of like atoms relates taken as one. DFT sized 1 route, by a few steps of relaxation at new minima, and across the proposed modes of new saddles.", "zero_point_terms": "They are harmonic, from the vibrations of 9 atoms at and around the reacting bonds, with all the others held.", "warnings": "The optimiser's points go through the program's interface for dynamics, which can warn of a trajectory's energy whenever the search jumps to an unrelated structure. A real change of electronic state at a given structure shows against its single point, and is then listed as a doubt."}, "known_errors": ["This sort of step hasn't been checked against measurements. In a related check of 14 measured bonds of H, O, Cl and I atoms to metals, r²SCAN+rVV10 overbound by a mean 12% (28% in the four with a halogen), where RPBE erred by 5%.", "In 25 such steps whose site and path were searched again, from other seeds and harder, the barrier moved by a mean 0.09 eV (16%). It fell by 0.1 to 0.2 eV in four, and rose by 0.1 to 0.5 eV in six. ", "Energies are electronic ones, extrapolated to no smearing, with no zero-point, thermal or entropy terms and no spin–orbit coupling. They hold for this slab and coverage, and the slab's size wasn't varied for this case.", "The adatom stands for one that a step edge, an ion or earlier etching has supplied, and the cost of making it isn't included. Real metals often etch through a thicker reacted layer, or as dimers and trimers, which weren't calculated."], "doubts": ["The leaving molecule has an open shell, for which semilocal DFT without spin–orbit coupling is less sure. That bears only on the energies to the gas."], "reacting_bonds": {"mechanism_searched": "The adatom binds one more F, which may also stay bound to the terrace. The path ends at the adsorbed RuOF₂, if that has a minimum, and the desorption is then given only as an energy.", "bonds_to_form": ["Ru65–F68"], "bonds_free_to_break_or_stay": ["Ru62–F68", "Ru51–F68"]}, "outcome": "One saddle was found on the path. The step's largest rise is from the surface before the step to the products apart. At the path's end the new ligand is on 1 terrace atom.", "values": [{"quantity": "barrier", "definition": "The energy of the saddle less that of the surface before the step.", "eV": {"r²SCAN+rVV10": 0.43, "rev-vdW-DF2": 0.42, "RPBE": 0.49}, "agreement": "The slab's 2 methods with dispersion span 0.01 eV, or 2% of r²SCAN+rVV10's value.", "zero_point_term_to_add_eV": {"r²SCAN+rVV10": 0.0}}, {"quantity": "reverse barrier", "definition": "The energy of the saddle less that of the path's end.", "eV": {"r²SCAN+rVV10": 0.28, "rev-vdW-DF2": 0.27, "RPBE": 0.24}, "agreement": "The slab's 2 methods with dispersion span 0.01 eV, or 4% of r²SCAN+rVV10's value.", "zero_point_term_to_add_eV": {"r²SCAN+rVV10": -0.02}}, {"quantity": "largest rise", "definition": "Each method's own largest rise from one state to a later one, between the reactants and the products, among the states that it calculated. In r²SCAN+rVV10 it's from the surface before the step to the products apart.", "eV": {"r²SCAN+rVV10": 4.76, "rev-vdW-DF2": 4.52, "RPBE": 3.21}, "agreement": "The slab's 2 methods with dispersion span 0.24 eV, or 5% of r²SCAN+rVV10's value.", "zero_point_term_to_add_eV": {"r²SCAN+rVV10": -0.02}}, {"quantity": "reaction energy", "definition": "The energy of the products apart less that of the surface before the step. It's negative where the step releases energy. The surface after was relaxed from this path's end, and may not be in its lowest form.", "eV": {"r²SCAN+rVV10": 4.76, "rev-vdW-DF2": 4.52, "RPBE": 3.21}, "agreement": "The slab's 2 methods with dispersion agree on the sign, and span 0.24 eV, or 5% of r²SCAN+rVV10's value. RPBE, without dispersion, has the same sign as r²SCAN+rVV10.", "zero_point_term_to_add_eV": {"r²SCAN+rVV10": -0.02}}, {"quantity": "reaction energy before anything leaves", "definition": "The energy of the path's end less that of the surface before the step. The path's end may not be the adsorbed product's lowest form.", "eV": {"r²SCAN+rVV10": 0.15, "rev-vdW-DF2": 0.15, "RPBE": 0.25}, "agreement": "The slab's 2 methods with dispersion agree on the sign, and span 0.00 eV, or 0% of r²SCAN+rVV10's value. RPBE, without dispersion, has the same sign as r²SCAN+rVV10.", "zero_point_term_to_add_eV": {"r²SCAN+rVV10": 0.02}}, {"quantity": "desorption energy of what leaves", "definition": "The energy of the products apart less that of the path's end. It includes the surface's relaxation afterwards, and no barrier to it was searched for. The path's end may not be the adsorbed product's lowest form.", "eV": {"r²SCAN+rVV10": 4.61, "rev-vdW-DF2": 4.37, "RPBE": 2.97}, "agreement": "The slab's 2 methods with dispersion agree on the sign, and span 0.24 eV, or 5% of r²SCAN+rVV10's value. RPBE, without dispersion, has the same sign as r²SCAN+rVV10.", "zero_point_term_to_add_eV": {"r²SCAN+rVV10": -0.04}}], "rate_constants": {"about": "log₁₀ of rates in s⁻¹ over one saddle at one site, by harmonic transition-state theory. Each takes its method's energies, and r²SCAN+rVV10's quantum vibrations of the atoms that the zero-point terms cover, with those under 50 cm⁻¹ raised to that. The spread is that of the methods with dispersion. It isn't the whole error, since tunnelling, other paths, anharmonic motion and the other atoms' entropy are left out. None is given where a barrier is too low for the theory, or from a molecule that the method binds by under 3kT. They haven't been checked against measurements, and aren't rates of growth or etching.", "tables": [{"of": "From the surface before the step over the saddle. The products lie above this saddle, so the whole step can be far slower.", "rates": [{"celsius": 25, "log10_per_second": {"r²SCAN+rVV10": 5.2, "rev-vdW-DF2": 5.4, "RPBE": 4.3}, "spread_in_decades": 0.2}, {"celsius": 250, "log10_per_second": {"r²SCAN+rVV10": 8.3, "rev-vdW-DF2": 8.5, "RPBE": 7.8}, "spread_in_decades": 0.2}, {"celsius": 600, "log10_per_second": {"r²SCAN+rVV10": 10.0, "rev-vdW-DF2": 10.1, "RPBE": 9.7}, "spread_in_decades": 0.1}]}, {"of": "Backwards from the path's end over the saddle.", "rates": [{"celsius": 25, "log10_per_second": {"r²SCAN+rVV10": 8.6, "rev-vdW-DF2": 8.8, "RPBE": 9.3}, "spread_in_decades": 0.2}, {"celsius": 250, "log10_per_second": {"r²SCAN+rVV10": 10.6, "rev-vdW-DF2": 10.7, "RPBE": 11.0}, "spread_in_decades": 0.1}, {"celsius": 600, "log10_per_second": {"r²SCAN+rVV10": 11.7, "rev-vdW-DF2": 11.7, "RPBE": 11.9}, "spread_in_decades": 0.0}]}]}, "notes": ["Where two minima follow each other on the path, the saddle between them wasn't located. They can differ in conformation or in bonding.", "A separate search found no form of the adsorbed product that lies more than 0.05 eV below the path's end in r²SCAN+rVV10.", "In rev-vdW-DF2 the atoms' moments differ much from r²SCAN+rVV10's in the surface before the step and the leaving gas.", "In RPBE the atoms' moments differ much from r²SCAN+rVV10's in the surface before the step."], "states": {"about": "All of these are r²SCAN+rVV10's, unless a key names another method. An atom's number is its place in the cell, and a bonded neighbour is any atom within about 1.3 times the sum of the covalent radii, which at a saddle can be a mere contact. Energies count from the surface before the step, with any arriving gas far away. An imaginary wavenumber is from DFT's curvature along a direction that the optimiser's model gave, so its size is a lower limit. Atoms' moments are Hirshfeld's. Where a molecule has no bound empty level, its LUMO is a state of its box. A d band's centre is taken from 10 eV below the Fermi level to 5 eV above. The dipole is the whole cell's, and is positive where its positive end is on top.", "in_order": [{"state": "the surface before the step", "is": "a minimum", "energy_eV": 0.0, "lengths_Å": {"Ru65–F68": 4.22, "Ru62–F68": 2.26, "Ru51–F68": 2.24}, "bonded_neighbours_Å": {"Ru51": "F68 2.24, 9 Ru at 2.57 to 2.74", "Ru62": "F68 2.26, 9 Ru at 2.58 to 2.78", "Ru65": "O66 1.81, F67 1.86, Ru58 2.39, Ru54 2.41, Ru59 2.75", "F68": "Ru51 2.24, Ru63 2.25, Ru62 2.26"}, "bader_charges_e": {"Ru51": 0.14, "Ru62": 0.13, "Ru65": 0.88, "F68": -0.67}, "moments_muB": {"cell": 0.54, "Ru51": -0.01, "Ru62": -0.02, "Ru65": 0.71, "F68": 0.0}, "work_function_eV": 5.63, "d_band_centres_from_the_fermi_level_eV": {"Ru51": -1.71, "Ru62": -1.73, "Ru65": -1.89}, "dipole_e_Å": -0.26}, {"state": "the path's start", "is": "a minimum", "energy_eV": 0.0, "lengths_Å": {"Ru65–F68": 4.22, "Ru62–F68": 2.26, "Ru51–F68": 2.24}}, {"state": "intermediate 1", "is": "a minimum", "energy_eV": 0.13, "lengths_Å": {"Ru65–F68": 3.48, "Ru62–F68": 2.21, "Ru51–F68": 4.42}, "other_bonds_since_the_reactants": "Ru55–O66, Ru57–F68 and Ru58–F68 formed, and Ru63–F68 parted"}, {"state": "the saddle", "is": "a saddle", "energy_eV": 0.43, "lengths_Å": {"Ru65–F68": 2.64, "Ru62–F68": 3.25, "Ru51–F68": 5.46}, "angles_deg": {"Ru62–F68–Ru65": 108, "Ru51–F68–Ru65": 94}, "imaginary_wavenumber_per_cm": 139, "bonded_neighbours_Å": {"Ru51": "9 Ru at 2.56 to 2.71", "Ru62": "9 Ru at 2.55 to 2.72", "Ru65": "F67 1.87, O66 1.92, Ru54 2.31, Ru59 2.55, Ru58 2.55", "F68": "Ru58 2.08, Ru57 2.37"}, "bader_charges_e": {"Ru51": -0.05, "Ru62": -0.02, "Ru65": 0.86, "F68": -0.67}, "work_function_eV": 5.82, "dipole_e_Å": -0.37, "other_bonds_since_the_reactants": "Ru55–O66, Ru57–F68 and Ru58–F68 formed, and Ru63–F68 parted"}, {"state": "the path's end", "is": "a minimum", "energy_eV": 0.15, "lengths_Å": {"Ru65–F68": 2.06, "Ru62–F68": 3.64, "Ru51–F68": 5.62}, "bonded_neighbours_Å": {"Ru51": "9 Ru at 2.56 to 2.71", "Ru62": "9 Ru at 2.56 to 2.71", "Ru65": "F67 1.87, F68 2.06, O66 1.97, Ru54 2.32, Ru59 2.47, Ru58 2.57", "F68": "Ru65 2.06, Ru58 2.12"}, "bader_charges_e": {"Ru51": -0.05, "Ru62": -0.04, "Ru65": 0.97, "F68": -0.65}, "work_function_eV": 5.98, "dipole_e_Å": -0.45, "other_bonds_since_the_reactants": "Ru55–O66 and Ru58–F68 formed, and Ru63–F68 parted"}, {"state": "the surface after the step", "is": "a minimum", "bonded_neighbours_Å": {"Ru51": "9 Ru at 2.57 to 2.70", "Ru62": "9 Ru at 2.57 to 2.70"}, "bader_charges_e": {"Ru51": -0.06, "Ru62": -0.06}, "work_function_eV": 5.15, "dipole_e_Å": 0.02}, {"state": "the leaving gas", "is": "a molecule of RuOF₂", "lengths_Å": {"Ru65–F68": 1.83}, "bonded_neighbours_Å": {"Ru65": "O66 1.66, F68 1.83, F67 1.83", "F68": "Ru65 1.83"}, "bader_charges_e": {"Ru65": 1.7, "F68": -0.56}, "moments_muB": {"molecule": 2.0, "Ru65": 1.52, "O66": 0.28}, "homo_lumo_gap_eV": {"r²SCAN+rVV10": 1.42}}]}, "structures": {"about": "Positions in Å of the reacting groups and the atoms that hold them, with the vacuum along +z. The minima and saddles are r²SCAN+rVV10's. The slab is periodic in its plane, so two bonded atoms may be printed a cell apart.", "the path's start": "Ru51 -1.37 5.43 12.31; Ru54 2.59 3.05 12.37; Ru55 1.32 5.47 12.30; Ru57 6.74 0.76 12.31; Ru58 5.47 3.05 12.36; Ru59 4.04 5.52 12.37; Ru62 8.06 3.13 12.30; Ru63 6.78 5.46 12.28; Ru65 4.05 3.49 14.23; O66 4.05 5.30 14.33; F67 4.05 2.14 15.51; F68 8.09 4.68 13.94", "the saddle": "Ru51 -1.32 5.45 12.30; Ru54 2.59 3.01 12.33; Ru55 1.38 5.43 12.38; Ru57 6.71 0.79 12.32; Ru58 5.46 3.09 12.38; Ru59 4.05 5.54 12.38; Ru62 8.10 3.13 12.29; Ru63 6.77 5.47 12.30; Ru65 3.77 3.76 14.17; O66 2.80 5.40 13.94; F67 3.65 3.21 15.95; F68 5.69 1.95 14.11", "the path's end": "Ru51 -1.32 5.45 12.30; Ru54 2.59 3.03 12.35; Ru55 1.36 5.43 12.37; Ru57 6.75 0.77 12.29; Ru58 5.46 3.07 12.40; Ru59 4.05 5.57 12.36; Ru62 8.10 3.12 12.30; Ru63 6.76 5.47 12.30; Ru65 3.77 3.88 14.16; O66 2.72 5.54 13.89; F67 3.37 3.77 15.98; F68 5.21 2.44 14.41"}, "run_times": ["search for an adatom's site with the learned potential PET-MAD and D3(BJ), 2 runs (68 atoms): 813 to 1,048 s each on 16 vCPUs (AMD EPYC).", "r²SCAN+rVV10 relaxation, with the learned potential PET-MAD choosing the steps, 8 runs (64 to 68 atoms): 169 to 4,049 s each on 16 vCPUs (AMD EPYC, Intel Xeon).", "r²SCAN+rVV10 single point, with a search for lower electronic states, 12 runs (64 to 68 atoms): 501 to 2,399 s each on 16 vCPUs (AMD EPYC, AMD EPYC 9R45, Intel Xeon).", "r²SCAN+rVV10 relaxations of a molecule in the DFT code, from several shapes and spins (4 atoms): 1,647 s on 8 vCPUs (Intel Xeon).", "search for the step's paths with the learned potential PET-MAD and D3(BJ) (68 atoms): 2,455 s on 16 vCPUs (AMD EPYC).", "starts for a second search with the learned potential PET-MAD and D3(BJ) (68 atoms): 529 s on 8 vCPUs (AMD EPYC).", "searches for saddles and their ends with a learned potential, and not DFT, 6 runs (68 atoms): 46 to 78 s each on one shared H100.", "single points on a second search's paths with the learned potential PET-MAD and D3(BJ) (68 atoms): 54 s on 4 vCPUs (AMD EPYC).", "r²SCAN+rVV10 search for saddles and their ends in the DFT code, with the learned potential PET-MAD choosing the steps (68 atoms): 37,845 s on 16 vCPUs (AMD EPYC).", "r²SCAN+rVV10 relaxation of a molecule in the DFT code, with the learned potential PET-MAD choosing the steps, 3 runs (4 atoms): 120 to 689 s each on 8 vCPUs (AMD EPYC, Intel Xeon).", "r²SCAN+rVV10 single point of a molecule in the DFT code, with a search for lower electronic states, 2 runs (4 atoms): 69 to 134 s each on 8 vCPUs (AMD EPYC, Intel Xeon).", "rev-vdW-DF2 single point of a molecule in the DFT code, with a search for lower electronic states (4 atoms): 87 s on 8 vCPUs (AMD EPYC).", "RPBE single point of a molecule in the DFT code, with a search for lower electronic states (4 atoms): 25 s on 8 vCPUs (AMD EPYC).", "rev-vdW-DF2 single point, with a search for lower electronic states, 2 runs (68 atoms): 451 to 611 s each on 16 vCPUs (AMD EPYC, Intel Xeon).", "RPBE single point, with a search for lower electronic states, 2 runs (68 atoms): 312 to 1,006 s each on 16 vCPUs (AMD EPYC, Intel Xeon).", "rev-vdW-DF2 single points on 3 structures in the DFT code, with a search for lower electronic states (68 atoms): 682 s on 16 vCPUs (AMD EPYC).", "RPBE single points on 3 structures in the DFT code, with a search for lower electronic states (68 atoms): 1,704 s on 16 vCPUs (Intel Xeon).", "r²SCAN+rVV10 force constants by finite differences in the DFT code, 4 runs (64 to 68 atoms): 1,404 to 4,367 s each on 16 vCPUs (Intel Xeon).", "r²SCAN+rVV10 force constants by finite differences in the DFT code (4 atoms): 165 s on 8 vCPUs (AMD EPYC).", "search for paths from an adatom's other sides with the learned potential PET-MAD and D3(BJ) (68 atoms): 1,443 s on 16 vCPUs (AMD EPYC).", "relaxations with a learned potential, and not DFT (68 atoms): 1 s on one shared H100.", "r²SCAN+rVV10 rough relaxation of a proposed saddle across its mode in the DFT code, with the learned potential PET-MAD choosing the steps, 2 runs (68 atoms): 393 to 653 s each on 16 vCPUs (AMD EPYC).", "r²SCAN+rVV10 rough relaxation of a proposed minimum in the DFT code, with the learned potential PET-MAD choosing the steps (68 atoms): 1,263 s on 16 vCPUs (AMD EPYC 9755)."]}